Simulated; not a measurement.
{"formula": "HfSi2O6", "space_group": "C2/c", "property": "orbital make-up of the electronic states", "method": {"name": "r²SCAN, with Löwdin's projections of the states", "program": "our DFT code", "known_error": "In our tests on 61 crystals, our DFT code and VASP agreed within 0.05 eV on a centre and 1 point on a share nine times in ten, but another choice of orbitals often changes a share by 10 to 60% of itself, and typically moves a centre by 0.1 eV, or by 0.3 for an early metal's d and 0.7 for a metal's p."}, "notes": ["Our DFT code projects the states on free atoms' orbitals, made orthogonal by Löwdin's method, and our own script averages over energy, so counts and shares are approximate.", "A shell's centre is the mean energy of the middle 80% of its filled states, over all its element's atoms, and its marks are the means around their 10% and 90% points. Its count includes its share of the bonds, so a formally empty shell has one too.", "What a shell has below the lowest energy that is counted, as in the 2s bands of N, O and F, is left out, so its count can be short.", "Energies are from the valence-band top, and states are counted down to −12 eV. A shell may have gaps between its marks, so its centre is a mean and needn't be a level. Weight in a distant band can pull a mark far out, and the centre too.", "The shares of the highest filled and the lowest empty state are means over any states that are degenerate with them. Those within 0.3 eV can differ, since a flatter band nearby can outweigh that state.", "The rest of the states lies in shells that aren't named, such as most elements' outer s, or in no orbital, as between the atoms. Most metals' empty p shells aren't projected on, so their neighbours' counts and shares take in part of that weight.", "These states are calculated without spin–orbit coupling, which would split Hf 5d.", "The remaining notes are on the crystal's structure and ground state.", "The gap in r²SCAN is typically 20 to 30% too narrow, by our tests."], "values": {"filled_shells": {"Hf 5d": {"electrons_per_atom": 1.7, "centre_eV": -3.24, "lower_mark_eV": -5.3, "upper_mark_eV": -1.0}, "Si 3p": {"electrons_per_atom": 0.9, "centre_eV": -4.23, "lower_mark_eV": -6.2, "upper_mark_eV": -1.7}, "O 2p": {"electrons_per_atom": 5.1, "centre_eV": -2.43, "lower_mark_eV": -5.7, "upper_mark_eV": -0.5}}, "shares_within_0.3_eV_of_the_valence_band_top_percent": {"O 2p": 96, "Hf 5d": 2, "the rest": 1}, "shares_within_0.3_eV_of_the_conduction_band_bottom_percent": {"Hf 5d": 76, "O 2p": 13, "Si 3p": 3, "the rest": 8}, "shares_of_the_highest_filled_state_percent": {"O 2p": 98, "Hf 5d": 2, "the rest": 1}, "shares_of_the_lowest_empty_state_percent": {"Hf 5d": 75, "O 2p": 11, "Si 3p": 4, "the rest": 10}}, "structure": {"cell": {"a": 9.849, "b": 9.136, "c": 5.369, "beta": 109.33}, "sites": [["Hf", "4e", 0, 0.1151, 0.25], ["Si", "8f", 0.2007, 0.4197, 0.2424], ["O", "8f", 0.1218, 0.0649, 0.6415], ["O", "8f", 0.1444, 0.2534, 0.2117], ["O", "8f", 0.1441, 0.4996, 0.9586]], "relaxed_in": "r²SCAN", "starting_structure": "a calculated one from the Alexandria database"}, "ground_state": {"method": "r²SCAN", "program": "our DFT code", "energy_above_hull_meV_per_atom": 50, "magnetic_order": "none"}, "run_times": {"this_property": ["Our DFT code, r²SCAN single point with density of states (18 atoms, 80 k-points, 891-point k-mesh for the density of states): 18 s on 16 vCPUs (AMD EPYC)."]}}